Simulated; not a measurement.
{"material": "amorphous Ge₃₂Si₂₉Te₃₉", "family": "selector and phase-change alloys", "design": {"base": "Si", "second": "Ge", "second_percent": 32, "third": "Te", "third_percent": 39, "fourth": null, "fourth_percent": 0}, "nominal_atomic_percent": {"Ge": 32.0, "Si": 29.0, "Te": 39.0}, "method": "One cell of this glass, which learned potentials quenched from the melt and DFT then relaxed. One cell's values scatter about the glass's. The melts were cooled under a load, which was chosen to bring six trial glasses near their measured densities. So fast a quench leaves more disorder than a real glass has, and the composition may really crystallise or unmix. VASP then calculated the cells in r²SCAN+rVV10 at one k-point, without spin. A cell counts as relaxed if no force is over 0.15 eV/Å. A learned potential proposes how the ions follow a strain or a field, and directions in which it slides are pinned. That can leave one cell's modulus a fifth too high. The moduli are Voigt's averages, an upper bound. Neighbours are counted within 0.4 Å of the sum of their covalent radii but not across four-membered rings, and their means are over the atoms. The mean bond length averages each kind of bond's median. The formation energy is from the elements' crystals and molecules, whose runs had their own cutoff and k-meshes, with no correction. The electrons' responses are plain r²SCAN's. The spectrum is of independent electrons on a finer mesh, with the empty bands raised by HSE06's shift. Tauc's line is fitted where α is 100,000 to 400,000 per cm. The index is at 1550 nm, from that spectrum alone. The index leaves out the defects' absorption, below the Tauc gap or under 0.25 eV in r²SCAN. A nearly gapless cell's index can be a fifth from the others'.", "check_against_measurements": {"summary": "Against measurements on chalcogenide films and glasses, this method's mean error, and its root-mean-square error in a change, were: density 3% low and 4% (32 cases, and 1 with no value); Young's modulus 14% low and 20% (32 cases); index 7% high and 11% (18 cases); dielectric constant κ 4% high and 24% (8 cases, and 2 with no value); Tauc gap 22% low and 29% (27 cases). Over amorphous materials of all sorts, they were 1% high and 2% for 50 bond lengths, and 1% high and 13% for 53 coordination numbers. Between like materials the Tauc gap did no better than predicting no change. There were too few cases to judge dielectric constant κ. No formation energy or thermal conductivity was compared.", "properties": {"density": {"bar": "met", "least_change_taken_as_resolved": "10%"}, "Young's modulus": {"bar": "missed, with an error in a change of 20%, against a bar of 13% and 44% for predicting no change", "least_change_taken_as_resolved": "22%"}, "refractive index": {"bar": "missed, with an error in a change of 11%, against a bar of 3.5% and 22% for predicting no change", "least_change_taken_as_resolved": "13%"}, "mean bond length": {"bar": "missed, with an error in a change of 2.7% among films, against a bar of 2% and 22% for predicting no change", "least_change_taken_as_resolved": "4%"}, "mean coordination number": {"bar": "missed, with an error in a change of 13% (15% among films), against a bar of 10% and 69% for predicting no change", "least_change_taken_as_resolved": "17%"}}, "failed": {"Tauc gap, between like materials": "an error in a change of 29%, against a bar of 9% and 24% for predicting no change"}}, "atoms_in_the_cell": {"Ge": 32, "Si": 29, "Te": 39}, "density_g_per_cm3": 4.621, "youngs_modulus_gpa": 37.962, "mean_coordination": 3.22, "mean_bond_length_angstrom": 2.527, "formation_energy_ev_per_atom": 0.077, "static_dielectric_constant": 16.208, "refractive_index": 3.878, "tauc_gap_ev": 0.759, "bulk_modulus_gpa": 24.735, "shear_modulus_gpa": 15.256, "electronic_dielectric_constant": 12.385, "hse06_gap_between_levels_at_gamma_ev": 0.745, "failures": [], "structure_from_the_learned_potential": {"cubic_cell_side_angstrom": 14.269, "positions_angstrom": {"Ge": [[3.787, 12.374, 6.511], [4.027, 3.842, 5.263], [11.162, 8.424, 8.118], [4.59, 2.253, 13.893], [3.108, 11.143, 10.308], [6.872, 7.341, 0.646], [7.021, 1.046, 10.077], [0.87, 2.255, 2.837], [13.99, 7.51, 2.143], [12.069, 11.386, 0.649], [11.014, 5.12, 5.368], [2.2, 8.241, 12.557], [3.909, 5.311, 8.51], [9.73, 4.269, 9.305], [4.227, 7.702, 9.352], [1.503, 5.854, 1.922], [12.064, 6.806, 3.656], [4.889, 11.636, 8.672], [4.837, 8.457, 5.438], [6.267, 1.037, 7.72], [2.337, 1.591, 0.812], [0.389, 13.083, 3.116], [5.284, 4.249, 10.347], [0.611, 0.524, 13.594], [2.003, 10.578, 5.964], [9.352, 10.984, 11.922], [0.136, 9.12, 9.392], [6.804, 9.06, 2.479], [5.962, 8.88, 13.223], [0.445, 10.96, 7.82], [6.446, 12.921, 10.234], [4.092, 0.616, 6.504]], "Si": [[11.121, 12.328, 12.908], [4.823, 9.959, 3.509], [10.174, 7.964, 2.655], [8.761, 2.41, 6.151], [3.52, 11.699, 12.636], [3.214, 9.364, 1.846], [10.62, 11.265, 4.017], [8.362, 8.388, 4.121], [0.004, 9.001, 13.069], [10.512, 2.648, 7.741], [12.659, 10.683, 4.996], [3.742, 9.638, 13.796], [5.585, 7.488, 11.353], [13.114, 9.873, 11.239], [5.753, 12.594, 12.603], [6.214, 5.098, 14.181], [12.8, 0.793, 0.529], [7.278, 10.853, 13.184], [11.999, 1.856, 11.107], [2.562, 5.862, 12.443], [0.904, 9.647, 2.2], [0.527, 10.943, 4.089], [7.686, 4.5, 10.635], [2.341, 8.889, 10.244], [1.539, 12.544, 13.763], [4.836, 5.488, 12.347], [0.119, 10.757, 0.282], [10.421, 10.2, 1.964], [12.508, 13.299, 1.998]], "Te": [[13.165, 6.904, 9.07], [5.457, 12.203, 4.407], [1.23, 4.364, 14.025], [12.799, 7.285, 14.124], [13.032, 12.395, 11.273], [10.935, 0.605, 9.172], [2.62, 2.609, 7.272], [1.371, 4.454, 4.139], [8.633, 11.641, 9.567], [4.522, 1.789, 10.634], [9.579, 6.254, 7.481], [10.753, 0.686, 13.216], [5.617, 3.603, 1.808], [8.941, 10.308, 5.672], [11.646, 4.335, 11.096], [3.879, 6.894, 2.006], [8.138, 14.258, 6.101], [8.056, 11.215, 1.361], [12.732, 2.905, 1.86], [12.779, 8.266, 5.734], [2.678, 13.214, 1.72], [2.343, 7.911, 5.962], [1.527, 12.906, 9.176], [10.68, 13.777, 3.676], [1.774, 5.162, 10.148], [8.134, 3.839, 13.051], [6.714, 3.574, 7.086], [12.614, 3.486, 6.682], [6.19, 0.11, 0.052], [7.87, 7.036, 10.443], [5.887, 9.271, 7.878], [12.52, 12.091, 7.062], [0.534, 0.655, 4.868], [9.323, 3.592, 4.016], [9.414, 6.693, 0.644], [0.252, 1.749, 11.332], [6.715, 6.619, 4.928], [4.543, 1.463, 4.102], [10.794, 8.822, 11.349]]}}, "structure_relaxed_by_dft": {"cubic_cell_side_angstrom": 14.287, "positions_angstrom": {"Ge": [[3.837, 12.369, 6.467], [4.03, 3.805, 5.304], [11.125, 8.454, 8.104], [4.485, 2.215, 13.88], [3.147, 11.181, 10.349], [6.979, 7.313, 0.6], [6.997, 1.128, 10.198], [0.755, 2.306, 2.866], [14.023, 7.602, 2.049], [12.126, 11.41, 0.611], [10.7, 5.382, 5.403], [2.24, 8.267, 12.587], [3.864, 5.366, 8.5], [9.645, 4.229, 9.389], [4.362, 7.72, 9.355], [1.495, 5.909, 1.837], [12.194, 6.634, 3.552], [4.915, 11.697, 8.691], [4.971, 8.49, 5.418], [6.264, 1.012, 7.813], [2.287, 1.666, 0.89], [0.353, 13.117, 3.155], [5.219, 4.244, 10.339], [0.603, 0.547, 13.666], [2.055, 10.629, 5.896], [9.402, 11.046, 11.907], [0.243, 9.099, 9.356], [6.888, 9.031, 2.435], [6.018, 8.901, 13.24], [0.509, 10.952, 7.779], [6.476, 12.997, 10.29], [4.075, 0.622, 6.541]], "Si": [[11.204, 12.353, 12.87], [4.908, 9.97, 3.468], [10.282, 7.886, 2.66], [8.705, 2.417, 6.157], [3.556, 11.741, 12.682], [3.262, 9.407, 1.823], [10.701, 11.219, 3.962], [8.451, 8.368, 4.076], [0.041, 9.065, 13.01], [10.466, 2.725, 7.723], [12.706, 10.58, 4.982], [3.799, 9.669, 13.818], [5.664, 7.502, 11.365], [13.205, 9.937, 11.162], [5.789, 12.603, 12.662], [6.196, 5.111, 14.153], [12.773, 0.809, 0.528], [7.347, 10.874, 13.193], [11.982, 1.84, 11.093], [2.541, 5.884, 12.452], [0.95, 9.684, 2.138], [0.523, 10.939, 4.052], [7.621, 4.298, 10.765], [2.454, 8.898, 10.26], [1.593, 12.603, 13.846], [4.814, 5.546, 12.332], [0.162, 10.798, 0.23], [10.507, 10.122, 1.914], [12.527, 13.317, 1.988]], "Te": [[13.147, 6.941, 9.099], [5.552, 12.208, 4.404], [1.183, 4.374, 14.0], [12.839, 7.375, 14.021], [13.076, 12.465, 11.193], [10.93, 0.649, 9.114], [2.551, 2.604, 7.23], [1.356, 4.532, 4.072], [8.64, 11.707, 9.562], [4.44, 1.764, 10.671], [9.377, 6.315, 7.768], [10.74, 0.64, 13.216], [5.381, 3.714, 1.749], [9.011, 10.303, 5.638], [11.623, 4.318, 11.152], [3.893, 6.918, 1.953], [8.137, 14.246, 6.176], [8.167, 11.205, 1.37], [12.648, 2.937, 1.843], [12.821, 8.153, 5.694], [2.661, 13.289, 1.822], [2.484, 7.975, 6.003], [1.535, 12.912, 9.18], [10.692, 13.75, 3.667], [1.738, 5.164, 10.167], [7.928, 3.492, 13.165], [6.65, 3.56, 7.146], [12.448, 3.719, 6.612], [6.079, 0.06, 0.168], [8.041, 6.824, 11.103], [5.988, 9.324, 7.875], [12.575, 12.042, 7.026], [0.422, 0.695, 4.9], [9.181, 3.608, 4.026], [9.457, 6.47, 0.768], [0.22, 1.746, 11.387], [6.82, 6.59, 4.949], [4.614, 1.424, 4.153], [10.864, 8.929, 11.21]]}}, "run_times": ["melt and quench on a learned NEP in LAMMPS, and an anneal on PET-MAD-S 1.6, 6 runs (100 atoms): 779 to 1,650 s each on 4 vCPUs (AMD EPYC, Intel Xeon).", "r²SCAN+rVV10 relaxation in VASP, 6 runs (100 atoms): 281 to 2,022 s each on 16 vCPUs (AMD EPYC, Intel Xeon).", "r²SCAN response to a field in VASP, 4 runs (100 atoms): 2,027 to 2,857 s each on 16 vCPUs (AMD EPYC, Intel Xeon).", "r²SCAN+rVV10 force constants in VASP, 4 runs (100 atoms): 460 to 792 s each on 16 vCPUs (AMD EPYC, Intel Xeon).", "r²SCAN+rVV10 elastic constants in VASP, 6 runs (100 atoms): 730 to 1,220 s each on 16 vCPUs (AMD EPYC, Intel Xeon).", "HSE06 levels in VASP, 4 runs (100 atoms): 141 to 367 s each on 16 vCPUs (AMD EPYC, Intel Xeon).", "r²SCAN optical spectrum in VASP, 4 runs (100 atoms): 382 to 717 s each on 16 vCPUs (AMD EPYC, Intel Xeon)."]}